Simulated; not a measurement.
{"formula": "Ba2P2TeO9", "space_group": "P-1", "property": "Seebeck coefficient against doping and temperature", "of": {"carriers": "electrons"}, "method": {"name": "Boltzmann equation at a constant relaxation time, on HSE06's bands with spin–orbit coupling, as our own script fitted them to its levels and r²SCAN's", "program": "The DFT code and BoltzTraP2 26.3.1", "known_error": "In our only tests with gaps over 1 eV in r²SCAN, on three oxides and TiCoSb, whose gaps reach 2.2 eV, it fell short of all 14 measured coefficients, typically by a third."}, "notes": ["BoltzTraP2 interpolated the bands from 224 k-points that symmetry leaves distinct, and misses further points near the edges by about 1 meV.", "Each mass is that of one parabolic band with as many electrons and the same conductivity or Seebeck coefficient.", "While one sign of carrier conducts, the coefficient depends on how the relaxation time changes with energy, and not on its length. The second set of values has scattering in proportion to the density of states, which in doped crystals missed measurements by more, nearly always falling short, and sometimes had the wrong sign.", "The highest power factor is sought among the dopings of 10¹⁷ to 10²¹ per cm³ that give the coefficient the carriers' own sign, and leave the Fermi level within 0.5 eV of the gap.", "Doping only moves the Fermi level in the static crystal's bands, which is crude at 10²¹ per cm³. Phonon drag and polarons are left out, and whether the crystal can be so doped or so heated isn't calculated.", "The remaining notes are on the crystal's structure and ground state.", "The gap in r²SCAN is typically 20 to 30% too narrow, by our tests."], "caution": "Some of these results are doubtful; see the notes after them.", "values": {"net_doping_per_cm3": [1e+18, 1e+19, 1e+20, 1e+21], "seebeck_coefficient_microvolt_per_K": {"300 K": [-604, -406, -209, -42], "600 K": [-662, -464, -266, -72], "900 K": [-689, -490, -291, -86]}, "seebeck_coefficient_with_scattering_by_density_of_states_microvolt_per_K": {"300 K": [-584, -387, -196, -31], "600 K": [-648, -449, -251, -53], "900 K": [-673, -474, -275, -68]}, "seebeck_coefficient_by_axis_microvolt_per_K": {"best conducting": {"300 K": [-604, -406, -209, -40], "600 K": [-661, -462, -264, -68], "900 K": [-686, -487, -288, -82]}, "second": {"300 K": [-606, -408, -211, -45], "600 K": [-667, -468, -270, -78], "900 K": [-695, -496, -298, -93]}, "third": {"300 K": [-516, -318, -118, -6], "600 K": [-582, -384, -188, -107], "900 K": [-655, -457, -265, -159]}}, "conductivity_over_relaxation_time_1e18_per_ohm_m_s": {"300 K": [0.015, 0.15, 1.5, 13], "600 K": [0.014, 0.14, 1.4, 11], "900 K": [0.012, 0.12, 1.2, 9.9]}, "conductivity_over_relaxation_time_by_axis_1e18_per_ohm_m_s": {"best conducting": {"300 K": [0.029, 0.29, 2.9, 24], "600 K": [0.027, 0.27, 2.6, 22], "900 K": [0.023, 0.23, 2.3, 18]}, "second": {"300 K": [0.016, 0.16, 1.5, 14], "600 K": [0.015, 0.15, 1.4, 13], "900 K": [0.013, 0.13, 1.3, 11]}, "third": {"300 K": [0.0004, 0.0039, 0.029, 0.04], "600 K": [0.00018, 0.0018, 0.015, 0.057], "900 K": [0.00012, 0.0012, 0.011, 0.074]}}, "fermi_level_above_the_conduction_band_bottom_eV": {"300 K": [-0.12, -0.06, 0.0, 0.16], "600 K": [-0.29, -0.17, -0.05, 0.15], "900 K": [-0.48, -0.3, -0.11, 0.13]}, "conductivity_mass_in_electron_masses": {"300 K": [1.9, 1.9, 1.9, 2.2], "600 K": [2.0, 2.0, 2.1, 2.5], "900 K": [2.3, 2.3, 2.3, 2.8]}, "seebeck_mass_in_electron_masses": {"300 K": [2.4, 2.3, 2.2, 1.4], "600 K": [1.9, 1.8, 1.8, 1.2], "900 K": [1.5, 1.5, 1.5, 1.0]}, "highest_power_factor_over_relaxation_time_1e10_W_per_m_K2_s": {"300 K": 6.8, "600 K": 12, "900 K": 13}, "doping_at_that_power_factor_per_cm3": {"300 K": 2e+20, "600 K": 3e+20, "900 K": 3e+20}, "seebeck_coefficient_at_that_power_factor_microvolt_per_K": {"300 K": -168, "600 K": -177, "900 K": -187}, "gap_of_these_bands_eV": 5.12}, "structure": {"cell": {"a": 6.955, "b": 7.407, "c": 8.934, "alpha": 76.84, "beta": 80.1, "gamma": 75.66}, "sites": [["Ba", "2i", 0.1027, 0.3834, 0.2434], ["Ba", "2i", 0.3673, 0.8052, 0.4173], ["P", "2i", 0.1381, 0.1213, 0.6463], ["P", "2i", 0.3775, 0.5193, 0.8172], ["Te", "2i", 0.3525, 0.8883, 0.9555], ["O", "2i", 0.0366, 0.7083, 0.3494], ["O", "2i", 0.0687, 0.9352, 0.6745], ["O", "2i", 0.199, 0.5261, 0.94], ["O", "2i", 0.2767, 0.1104, 0.7763], ["O", "2i", 0.2799, 0.149, 0.4942], ["O", "2i", 0.3302, 0.5211, 0.6568], ["O", "2i", 0.3792, 0.0726, 0.0998], ["O", "2i", 0.4476, 0.6544, 0.1439], ["O", "2i", 0.4688, 0.6999, 0.8051]], "relaxed_in": "r²SCAN", "starting_structure": "a calculated one from the Materials Project"}, "ground_state": {"method": "r²SCAN", "program": "dft", "energy_above_hull_meV_per_atom": 0, "magnetic_order": "none"}, "notes_on_the_results": {"notes": ["The bands are r²SCAN's, corrected by a fit to HSE06's own levels at 49 k-points. Near the edges the fit misses a point that is left out of it by about 11 meV, on average.", "The bands have a gap of 5.12 eV, against a gap of 4.12 eV in r²SCAN with spin–orbit coupling.", "Within 0.3 eV of their bottom, the conduction bands have minima at the zone-boundary point k = (0.5, 0.5, 0) (one valley). Here k is in the reciprocal axes of the conventional cell. Near the valence band's top the fit misses one of HSE06's own levels by 42 meV. Valleys with a barrier of under 15 meV between them count as one.", "The values without an axis are for grains of all orientations side by side. In so low a symmetry the axes are the conductivity's principal ones, which are found anew at each doping and temperature. It can conduct under 5% as well along the third as it does at best, so the coefficient there is of little use."]}, "run_times": {"this_property": ["r²SCAN+SOC single point with band energies, 5 runs (28 atoms, 24 k-points): from 27 s (bands at 7 k-points) to 90 s (bands at 74 k-points) on 16 vCPUs (AMD EPYC), summing to 5.7 min.", "Gaussian-process model of a hybrid's correction to the bands, 4 runs: 1 to 2 s each on 4 vCPUs (AMD EPYC), summing to 7 s.", "HSE06+SOC single point with band energies, 6 runs (28 atoms, 12 k-points, light settings): from 79 s (bands at 6 k-points) to 1.7 min (bands at 9 k-points) on 32 vCPUs (AMD EPYC), summing to 9.1 min.", "BoltzTraP2, band interpolation and Boltzmann transport (28 atoms, 16 bands, 224 irreducible k-points): 3 s on 4 vCPUs (AMD EPYC).", "BoltzTraP2, band interpolation and search for valleys (28 atoms, 16 bands, 224 irreducible k-points): 2 s on 4 vCPUs (AMD EPYC).", "Together these used 6.4 vCPU-hours."]}}